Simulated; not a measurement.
{"formula": "LaPd2Ga2", "space_group": "P4/nmm", "property": "electron–phonon coupling and superconductivity", "method": {"name": "An attempt at harmonic phonons and their coupling to the electrons by linear response in r²SCAN, without spin–orbit coupling, and then at the isotropic Eliashberg equations, with an assumed μ* of 0.13, the conventional value (arXiv:cond-mat/9604124), which we take at the phonons' root mean square energy", "program": "dft", "known_error": "In our tests, several metals that have been made had an imaginary phonon in PBEsol, and of the 48 that didn't, three had one in r²SCAN."}, "notes": ["The DFT code relaxed the crystal again in r²SCAN, where its volume is the same. Linear response gave its harmonic phonons and their coupling to the electrons, on a mesh that stands for a supercell 16 Å wide. The electrons' smearing of 0.4 eV, with which the phonons were calculated, can hide a weak charge-density wave. For the sums over the Fermi surface, the phonons and their coupling were interpolated onto a much denser mesh.", "Spin fluctuations are left out, and if they are strong here they would lower the transition, or remove it."], "caution": "Some of these results are doubtful; see the notes after them.", "values": {"electron_phonon_coupling_lambda": null, "superconducting_temperature_K": null}, "structure": {"origin_choice": 2, "cell": {"a": 4.426, "c": 10.01}, "sites": [["La", "2c", 0.25, 0.25, 0.2508], ["Pd", "2a", 0.75, 0.25, 0], ["Pd", "2c", 0.25, 0.25, 0.6284], ["Ga", "2b", 0.75, 0.25, 0.5], ["Ga", "2c", 0.25, 0.25, 0.8779]], "relaxed_in": "r²SCAN", "starting_structure": "a calculated one from the Materials Project"}, "ground_state": {"method": "r²SCAN", "program": "dft", "energy_above_hull_meV_per_atom": 0, "magnetic_order": "none"}, "notes_on_the_results": {"notes": ["No value is given. Its phonons are real at the calculated wavevectors but come out imaginary between them, as they do in a crystal that is nearly unstable, or on a mesh that is too coarse. There were 2 runs, in which the phonons' mesh, the k-points and the Fermi surface's mesh stood for supercells of the following widths. At 13, 38 and 100 Å, some phonons came out imaginary between the calculated wavevectors, and λ was 0.97. At 16, 32 and 96 Å, some phonons came out imaginary between the calculated wavevectors, and λ was 1.09. No larger mesh was tried, by our limits on a calculation's memory and time.", "The run's numbers follow all the same. They may be far off.", "Coupling: λ = 1.09, with 0.67 states per eV per atom at r²SCAN's Fermi level. The phonons that couple have a logarithmic mean of 6.1 meV and a root mean square of 9.8 meV, so λ⟨ω²⟩ = 106 meV². That product goes inversely as the mass of the atoms that move, so it weighs light atoms most, and compares the strength of scattering only between crystals of like masses. The highest phonon is 26.8 meV.", "Phonons under 6.4 meV give half of λ. By wavevector, the 38% of the zone that couples most strongly gives half. The three lowest of the 30 branches give 47%. By the atoms that move, La gives 0.25, Pd gives 0.50 and Ga gives 0.33.", "Transition: the isotropic Eliashberg equations give 4.7 K with an assumed repulsion of μ* = 0.13 at the phonons' root mean square energy, 5.7 K with 0.10 and 3.9 K with 0.16. McMillan's formula gives 4.9 K, and Allen and Dynes's 5.3 K.", "The anisotropic equations, which let the gap vary over the Fermi surface as it can in a clean crystal, and follow the density of states away from the Fermi level, give 4.8 K. At a quarter of that temperature, the middle 90% of the states at the Fermi level have gaps of 0.67 to 0.90 meV, a spread of 29% of their mean.", "The coupling makes the electrons 1 + λ = 2.09 times as heavy, and with that their heat capacity over the temperature is γ = 16.49 mJ/(mol K²) per formula unit. The bands alone give a plasma energy of E = 4.4 eV and a Fermi speed of v = 0.47 × 10⁶ m/s, in the mean over directions. Without defects, the London penetration depth is then ħc√(1 + λ)/E = 65 nm. Mitrović's fit gives a superconducting gap of Δ = 0.803 meV for the isotropic transition, and so a coherence length of ħv/(πΔ(1 + λ)) = 58.4 nm.", "With an eighth of the points on the mesh for the Fermi surface, λ comes out 10% lower, and the transition 0.8 K lower. That is usually mostly the coarser mesh's own error, and no error bar. The full mesh's density of states is within 3% of the converged one. These numbers are from the run at 16, 32 and 96 Å. At q = (0, 0, 0.5), q = (0.5, 0, 0.5) and q = (0.5, 0.5, 0.5) in the reciprocal axes of the cell that is given, where a distortion would double the primitive cell, the phonons are merely interpolated, so an instability there could be missed. The usual correction of the interpolated phonons, from the Fermi surface's mesh, couldn't be had, so they are interpolated plainly, which can put λ a fifth or more off.", "The remaining notes are on the crystal's structure and ground state.", "Learned potentials relaxed some other structures of this formula and put them higher, and DFT didn't calculate them, so one may still be lower."]}, "run_times": {"this_property": ["r²SCAN single point, 2 runs (10 atoms): 9 s (75 k-points) and 25 s (432 k-points) on 4 vCPUs (AMD EPYC).", "r²SCAN relaxation (10 atoms, 196 k-points, 2 steps): 19 s on 4 vCPUs (AMD EPYC).", "r²SCAN DFPT electron–phonon coupling with its ground state, Boltzmann resistivity and Eliashberg equations, 2 runs (10 atoms): 29 min (216 k-points, 8-point q-mesh, 4,096-point fine k- and q-mesh) and 41 min (128 k-points, 16-point q-mesh, 3,456-point fine k- and q-mesh) on 60 vCPUs (AMD EPYC).", "Together these used 70 vCPU-hours."]}}